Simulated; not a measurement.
{"formula": "W2OF8", "space_group": "P1", "property": "altermagnetism and spin splitting", "method": {"name": "r²SCAN+U+rVV10 (U = 3 eV on W)", "program": "dft", "known_error": "Its classing of a given order agreed with a second analysis for all 137 antiferromagnets in our tests, so it is as sure as the calculated order and structure."}, "notes": ["These values belong to the calculated collinear order, which may well not be the real one, and another order would have others.", "The values leave out spin–orbit coupling.", "The remaining notes are on the crystal's structure and ground state.", "The magnetic orders were compared without spin–orbit coupling, which is strong on W, and can change which is lowest.", "r²SCAN+U+rVV10 can choose the wrong magnetic order, or give one to a crystal that really has none.", "A U can give moments to a compound with one d electron that really has none, as it does the metal SrVO₃, and VO₂, whose ions really pair.", "With a U, an order of the d orbitals can distort a crystal far more than it really does."], "caution": "The crystal's structure or ground state is in some doubt; see the notes after the results.", "values": {"is_altermagnet": false, "largest_spin_moment_within_a_sphere_μB": 0.34}, "structure": {"cell": {"a": 4.843, "b": 4.854, "c": 6.525, "alpha": 85.09, "beta": 75.59, "gamma": 78.18}, "sites": [["W", "1a", 0, 0, 0], ["W", "1a", 0.113, 0.2393, 0.4952], ["O", "1a", 0.0647, 0.1158, 0.246], ["F", "1a", 0.1458, 0.3239, 0.7977], ["F", "1a", 0.2619, 0.5498, 0.3574], ["F", "1a", 0.3735, 0.8125, 0.9046], ["F", "1a", 0.4723, 0.0183, 0.4853], ["F", "1a", 0.6403, 0.2225, 0.0102], ["F", "1a", 0.7435, 0.4374, 0.5867], ["F", "1a", 0.8294, 0.7021, 0.1372], ["F", "1a", 0.9657, 0.9174, 0.6973]], "relaxed_in": "r²SCAN+U+rVV10 (U = 3 eV on W)", "starting_structure": "a calculated one from the Alexandria database"}, "ground_state": {"method": "r²SCAN+U+rVV10", "program": "dft", "energy_above_hull_meV_per_atom": 36, "magnetic_order": "antiferromagnetic"}, "notes_on_the_results": {"notes": ["In the calculated order, spins are opposed in all of the W1–W2 pairs at 3.35 Å and in all at 3.72 Å. An element's sites are numbered as they come in the structure. The real crystal's pattern can be another.", "It isn't an altermagnet, since a translation takes one spin's atoms to the other's, which makes the two spins' bands the same at every k-point. None of the orders that were searched is one.", "The remaining notes are on the crystal's structure and ground state.", "The crystal's relaxation began in space group Cm with 11 atoms in the primitive cell, and didn't keep that symmetry.", "The gap in r²SCAN+U+rVV10 may be too narrow, but a U on Mo or W can also open a gap in a crystal that is really a metal.", "A U works against bonds between atoms of Mo or W, and favours moments in their place: in our tests with r²SCAN, it removed the pairs of MoO₂'s measured structure, and took the real La₂Mo₂O₇ from 9 to 67 meV per atom above the hull. Here such atoms have moments and lie near enough to bond, so those moments, the structure and any gap may be false, and the crystal may seem more stable than it is."]}}